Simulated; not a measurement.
{"title": "P₂(g) → P₂*, on AlAs(110)", "sort": "adsorption of a growth species", "process": "epitaxy on AlAs from the vapour, or its doping, pretreatment or contamination", "equation": "P₂(g) → P₂*", "surface": "AlAs(110): unreconstructed, and the face of cleavage rather than the usual one of growth. It is clean. In the equation, * marks a group on the surface.", "molecules": ["diphosphorus"], "series": [{"series": "adsorption of a growth species, as the reaction changes (crystal: AlAs; face: (110); cover: none)", "what_changes": "the reaction", "here": "P₂(g) → P₂*"}, {"series": "adsorption of a growth species, as the crystal changes (reaction: P₂(g) → P₂*; face: (110); cover: none)", "what_changes": "the crystal", "here": "AlAs"}, {"series": "adsorption of a growth species, as the face changes (reaction: P₂(g) → P₂*; crystal: AlAs; cover: none)", "what_changes": "the face", "here": "(110)"}], "method": {"slab": "The slab has 5 atomic layers, and was built at the bulk's r²SCAN+rVV10 lattice constants. Its lowest layer is held, as is the underside's ending of H. The top's reconstruction and cover were chosen, and weren't tested against others. For this record DFT relaxed all but the 24 held atoms of the slab's 72 (Al₃₀As₃₀H₁₂), in a periodic cell of 12.02 by 11.33 Å at 90° (1.36 nm²) that is 25 Å high. Any DFT that went into making the slab beforehand, as for its lattice constants, was done in our DFT code, another plane-wave PAW code.", "dft": "Plane-wave PAW DFT in VASP 6.6.1, with a cutoff of 500 eV, a 2×2 mesh of k-points shifted from Γ by 0.5 and 0.5 of a step, Gaussian smearing of 0.02 eV and a dipole correction. Each gas is one molecule in a box, at the same cutoff. The PAW datasets are VASP's Al, As_d, H_GW and P_h, whose projectors are applied in real space on slabs. Structures were converged on r²SCAN+rVV10's own forces, to 0.03 eV/Å unless a doubt says otherwise, by our optimiser, in which a learned potential only chooses the next point. Each energy is then a single point from a fresh start, with its total moment held at a whole number. Where a closed shell on a slab had orbitals that polarise easily, or a narrow gap, a start with opposed moments was tried too, and a triplet if that won, if the gap was narrow or, in r²SCAN+rVV10, if one atom had filled and empty levels close together. A molecule with a small gap was tried at other total moments. Other methods began from r²SCAN+rVV10's moments, and on a slab kept an open shell's total. The lowest state is given, and that search can miss a lower one. The values in HSE06-D3(BJ), rev-vdW-DF2 and RPBE are such single points on r²SCAN+rVV10's structures, and not those methods' own minima or saddles. RPBE has no dispersion term, so can put a state that dispersion binds, as it does a large adsorbed molecule, far too high. Short launches in RPBE start each run, seed its spins, and print the charges of r²SCAN+rVV10's orbitals, which they then hold still. Their energies and forces, of which VASP can warn, aren't used.", "search": "Where a state's sites or forms were searched, that was done with the potential PET-MAD (PET-MAD-S 1.6, learned from r²SCAN without spin), with D3(BJ) added. DFT relaxed the lowest few, and its lowest is given, passing over any that were seen to have split or swapped atoms. A lower form may exist."}, "known_errors": ["This sort of step hasn't been checked against measurements. Where 17 of our saddles' energies from the gas were set against experiments, mostly for small molecules on silicon and metals, r²SCAN+rVV10 was off by 0.38 eV on average (70% of their mean size), and too low in 16. On the same structures the error was 0.30 eV (55%) in rev-vdW-DF2, 0.28 eV (51%) in RPBE. These checks, and any counts of repeated searches, are from calculations in our DFT code, another code. On our DFT code's structures for 81 cases, VASP's barriers and energies differed from that code's by a mean 0.016 eV in r²SCAN+rVV10 (1.4% of their mean size), by 0.009 eV or less in HSE06-D3(BJ) and RPBE (under 1%), and by 0.031 eV in rev-vdW-DF2 (3%). In the 38 quickest of 64 cases that were repeated whole, r²SCAN+rVV10's values differed by a median 0.013 eV (1%). But three of those searches ended with another path or site, and had values up to fourfold, or 1.5 eV, apart.", "In our DFT code, a finer k-mesh moved barriers and reaction energies by under 0.01 eV on average (under 1%), and by 0.17 eV at most.", "Energies are electronic ones, extrapolated to no smearing, with no zero-point, thermal or entropy terms and no spin–orbit coupling. They hold for this slab and coverage, and the slab's size wasn't varied for this case."], "values": [{"quantity": "adsorption energy", "definition": "The energy with the molecule in the lowest place that was found, less that of the surface and the molecule apart, so it's negative where it binds. No path from the gas was calculated.", "eV": {"r²SCAN+rVV10": -1.2, "HSE06-D3(BJ)": -1.38, "rev-vdW-DF2": -1.16, "RPBE": -0.53}, "agreement": "The slab's 3 methods with dispersion agree on the sign, and span 0.22 eV, or 18% of r²SCAN+rVV10's value. RPBE, without dispersion, has the same sign as r²SCAN+rVV10."}], "notes": ["HSE06-D3(BJ)'s exact exchange is on VASP's coarser grid (PRECFOCK = Fast). "], "states": {"about": "All of these are r²SCAN+rVV10's, unless a key names another method. An atom's number is its place in the cell, and a bonded neighbour is any atom within about 1.3 times the sum of the covalent radii, which at a saddle can be a mere contact. A slab's gap and edges are those of the whole thin slab at its k-points, surface states and underside included, so they aren't the material's own. Those points omit Γ, so they can overstate even the slab's gap, and serve only to compare states. Where a molecule has no bound empty level, its LUMO is a state of its box. The dipole is the whole cell's, and is positive where its positive end is on top. Bader's charges are from VASP's smooth valence density, in basins that critic2 found, and in tests lay up to 0.23 e from those of our DFT code (about 6% of Si's, and 10% of H's). Bader's charges are left out where their basins were doubtful, and on a slab with covalent bonds between like atoms, where their signs can mislead. Hirshfeld's are on another scale, and are usually several times smaller. ", "each": [{"state": "the surface", "formula": "Al₃₀As₃₀H₁₂", "forms_relaxed_by_dft": 1, "gap_eV": {"r²SCAN+rVV10": 1.85, "HSE06-D3(BJ)": 2.2}, "band_edges_from_the_vacuum_eV": {"r²SCAN+rVV10": {"highest_filled": -5.81, "lowest_empty": -3.96}, "HSE06-D3(BJ)": {"highest_filled": -6.0, "lowest_empty": -3.8}}, "dipole_e_Å": 0.06}, {"state": "P₂ in the gas", "formula": "P₂", "bonded_neighbours_Å": {"P1": "P2 1.89", "P2": "P1 1.89"}, "hirshfeld_charges_e": {"P1": 0.0, "P2": 0.0}, "homo_lumo_gap_eV": {"r²SCAN+rVV10": 4.05, "HSE06-D3(BJ)": 4.72}}, {"state": "P₂ on the surface", "formula": "Al₃₀As₃₀P₂H₁₂", "forms_relaxed_by_dft": 8, "bonded_neighbours_Å": {"P73": "P74 2.09, Al7 2.53, As10 2.67", "P74": "P73 2.09, Al8 2.38, Al7 2.96, As4 2.51"}, "bader_charges_e": {"P73": -0.41, "P74": -0.5}, "hirshfeld_charges_e": {"P73": -0.04, "P74": -0.03}, "gap_eV": {"r²SCAN+rVV10": 1.6, "HSE06-D3(BJ)": 1.99}, "band_edges_from_the_vacuum_eV": {"r²SCAN+rVV10": {"highest_filled": -5.69, "lowest_empty": -4.1}, "HSE06-D3(BJ)": {"highest_filled": -5.89, "lowest_empty": -3.9}}, "dipole_e_Å": -0.02, "positions_Å": "As4 1.89 3.91 15.50; Al7 0.10 5.63 15.24; Al8 4.00 5.33 15.05; As10 1.88 9.59 15.33; P73 1.14 7.42 16.70; P74 2.56 5.91 16.86"}]}, "run_times": ["relaxations with the learned potential PET-MAD and D3(BJ) (74 atoms): 121 s on 8 vCPUs (AMD EPYC).", "r²SCAN+rVV10 relaxation in VASP, with the learned potential PET-MAD choosing the steps, 9 runs (72 to 74 atoms): 529 to 1,020 s each on 32 vCPUs (AMD EPYC, Intel Xeon).", "r²SCAN+rVV10 single point in VASP, after a rough start in RPBE, 9 runs (72 to 74 atoms): 297 to 1,480 s each on 32 vCPUs (AMD EPYC, Intel Xeon).", "rev-vdW-DF2 single point in VASP, after a rough start in RPBE, 2 runs (72 to 74 atoms): 620 to 641 s each on 32 vCPUs (AMD EPYC).", "RPBE single point in VASP, after a rough start in RPBE, 2 runs (72 to 74 atoms): 380 to 528 s each on 32 vCPUs (Intel Xeon).", "HSE06-D3(BJ) single point in VASP, after a rough start in RPBE, 2 runs (72 to 74 atoms): 3,199 to 12,781 s each on 32 vCPUs (AMD EPYC).", "r²SCAN+rVV10 relaxation of a molecule in VASP, with the learned potential PET-MAD choosing the steps (2 atoms): 92 s on 8 vCPUs (AMD EPYC).", "r²SCAN+rVV10 single point of a molecule in VASP, after a rough start in RPBE (2 atoms): 86 s on 8 vCPUs (Intel Xeon).", "rev-vdW-DF2 single point of a molecule in VASP, after a rough start in RPBE (2 atoms): 79 s on 8 vCPUs (AMD EPYC).", "RPBE single point of a molecule in VASP, after a rough start in RPBE (2 atoms): 42 s on 8 vCPUs (AMD EPYC).", "HSE06-D3(BJ) single point of a molecule in VASP, after a rough start in RPBE (2 atoms): 26 s on 8 vCPUs (AMD EPYC)."]}